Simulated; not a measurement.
{"formula": "K2LiAlH6", "space_group": "R-3m", "property": "point defect", "of": {"defect": "Ba on K's site", "site": ["K", "6c", 0, 0, 0.127]}, "method": {"name": "HSE06 supercell at one k-point, with the atoms held where r²SCAN left them after a search in PBEsol, and corrected for its size", "program": "VASP 6.6.1, with our DFT code for the band gap and the permittivities, and pydefect 0.10.1 for the correction"}, "notes": ["Charges from +1 to −1 were calculated, in a supercell of 60 atoms whose images lie 9.6 Å apart. There, at one mean-value k-point, away from Γ, VASP relaxed eleven defect structures with PBEsol, and then, with r²SCAN, the best at each charge that the defect held. A relaxation stops, often at its first step in the second functional, once it is predicted to gain under 4 meV more in the first or 8 meV in the second, and that gain is counted. One that runs out of steps may have up to 50 meV left. The size correction (after Kumagai and Oba) uses a static permittivity of 7.5 to 8.3 by axis. Of two sites it is on the one that is lowest at a charge of +1, by 0.07 eV in PBEsol. Its other charges were started only there, and on another site its levels may differ.", "Only the nearest neighbours are listed, so longer bonds may be left out.", "The remaining notes are on the crystal's structure and ground state.", "The gap in r²SCAN is typically 20 to 30% too narrow, by our tests."], "caution": "Some of these results are doubtful; see the notes after them.", "values": {"host_band_gap_eV": 3.69, "stable_charges": [1, 0], "transition_levels": [{"charges": "+1/0", "above_valence_band_eV": 3.59, "below_conduction_band_eV": 0.1, "kind": "shallow donor"}]}, "structure": {"cell": {"a": 5.564, "c": 27.142}, "sites": [["K", "6c", 0, 0, 0.127], ["K", "6c", 0, 0, 0.2863], ["Li", "6c", 0, 0, 0.4075], ["Al", "3a", 0, 0, 0], ["Al", "3b", 0, 0, 0.5], ["H", "18h", 0.1445, 0.8555, 0.4608], ["H", "18h", 0.1512, 0.8488, 0.0372]], "relaxed_in": "r²SCAN", "starting_structure": "a calculated one from the Materials Project"}, "ground_state": {"method": "r²SCAN", "program": "our DFT code", "energy_above_hull_meV_per_atom": 0, "magnetic_order": "none"}, "notes_on_the_results": {"notes": ["VASP then ran HSE06 on two of the defect's structures and on the perfect cell, with the atoms held. Those are the states that were stable in r²SCAN or might become so, and the hybrid hasn't tested any other charge. The valence-band top is the perfect cell's highest level, moved by r²SCAN's step from its k-point to the true top, and the gap of 3.7 eV is HSE06's by our DFT code.", "As the Fermi level rises through the gap, the defect's charge goes from +1 to 0. (+1/0) is shallow: no deeper state of its electron was found, and a hydrogen-like model with a calculated band mass of 0.45 free-electron masses binds it by roughly 0.1 eV. No negative state was found to be stable in the gap.", "Counting from the valence-band top, the study from r²SCAN's energies, in the same gap, has (+1/0) shallow, about 0.1 eV from the conduction-band bottom by a hydrogen-like model.", "At a charge of +1, it has 12 H at 2.70 to 2.74 Å and 3 Al at 3.38 Å, where K had 12 H at 2.79 to 2.84 Å and 3 Al at 3.39 Å.", "In HSE06 some of the charge is in a band at a charge of 0, so that state is left out.", "At a charge of −1 the extra electrons spread widely from each of the search's usual starting structures that settled in PBEsol, whose conduction band lies too low. So four distorted starting structures were relaxed again at a k-point where that band lies 0.37 eV higher. None gave a settled structure with those electrons localised in the gap. A DX centre isn't ruled out.", "These further numbers aren't settled. A state at a charge of 0 isn't counted, since some of the charge is in a band. If it is counted, then by HSE06's own states, at +1 and 0, (+1/0) lies 0.20 eV inside the conduction band. The energy of so spread an electron depends on the cell. At its one k-point, the perfect crystal's lowest empty level lies 0.68 eV above the conduction-band bottom, and the electron gains up to 0.18 eV by exchange with itself.", "A shallow level's depth isn't the hybrid's own, since the model takes its mass and permittivity from the study in r²SCAN. HSE06 often makes so wide a gap too narrow, by a few tenths of an eV or, in the widest, by over 2 eV, so levels may lie further from one edge or both than is given, and one just inside the true gap may be missed."], "on_the_method": {"known_error": "Twenty donors' levels were 0.13 eV from measured ones on average, but the eight deeper than 0.1 eV were 0.3 off and the worst 1.2."}}, "run_times": {"this_property": ["Our DFT code, r²SCAN single point (20 atoms, 32 k-points): 5 s on 4 vCPUs (AMD EPYC).", "Our DFT code, HSE06 single point with band energies (20 atoms, 25 k-points, bands at 1 k-point): 47 s on 16 vCPUs (AMD EPYC).", "Our DFT code, r²SCAN single point with band energies (20 atoms, 108 k-points, bands at 4 k-points): 7 s on 4 vCPUs (AMD EPYC).", "Our DFT code, r²SCAN DFPT Γ-point phonons, permittivity and Born charges with their ground state (20 atoms, 32 k-points, further k-points of its own for the field's response): 18 s on 16 vCPUs (AMD EPYC).", "pydefect, finite-size charge corrections, 11 runs: 2 to 3 s each on 4 vCPUs, summing to 27 s.", "Its runs, timed or not, include those on the perfect crystal, and the semilocal search for the defect's structures."]}}